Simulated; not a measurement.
{"formula": "Sc2PdCuAl4", "space_group": "Amm2", "property": "orbital make-up of the electronic states", "method": {"name": "r²SCAN, with Löwdin's projections of the states", "program": "our DFT code", "known_error": "In our tests on 61 crystals, our DFT code and VASP agreed within 0.05 eV on a centre and 1 point on a share nine times in ten, but another choice of orbitals often changes a share by 10 to 60% of itself, and typically moves a centre by 0.1 eV, or by 0.3 for an early metal's d and 0.7 for a metal's p."}, "notes": ["Our DFT code projects the states on free atoms' orbitals, made orthogonal by Löwdin's method, and our own script averages over energy, so counts and shares are approximate.", "A shell's centre is the mean energy of the middle 80% of its filled states, over all its element's atoms, and its marks are the means around their 10% and 90% points. Its count includes its share of the bonds, so a formally empty shell has one too.", "Energies are from the Fermi level, and states are counted down to −12 eV, or −17 for Sc 3d and Al 3p. A shell may have gaps between its marks, so its centre is a mean and needn't be a level. Weight in a distant band can pull a mark far out, and the centre too.", "Densities of states are of both spins, and are converged to about 5%, except beside narrow peaks and in dips. Those at the Fermi level are averaged over about 0.1 eV, so beside a steep edge they take in its tail.", "The rest of the states lies in shells that aren't named, such as most elements' outer s, or in no orbital, as between the atoms. Most metals' empty p shells aren't projected on, so their neighbours' counts and shares take in part of that weight.", "The d shell of Sc is wide enough to take in part of the neighbours' states, so its weight in the filled states and at the Fermi level can be too high."], "values": {"filled_shells": {"Sc 3d": {"electrons_per_atom": 1.9, "centre_eV": -1.94, "lower_mark_eV": -5.4, "upper_mark_eV": -0.3}, "Pd 4d": {"electrons_per_atom": 9.3, "centre_eV": -4.37, "lower_mark_eV": -5.6, "upper_mark_eV": -2.9}, "Cu 3d": {"electrons_per_atom": 9.7, "centre_eV": -3.98, "lower_mark_eV": -4.7, "upper_mark_eV": -3.1}, "Al 3p": {"electrons_per_atom": 2.4, "centre_eV": -3.19, "lower_mark_eV": -6.9, "upper_mark_eV": -0.8}}, "states_at_the_fermi_level_per_eV_per_atom": 0.3, "mean_states_per_eV_per_atom_in_ranges_from_the_fermi_level": {"−1.5 to 0 eV": 0.46, "−0.3 to 0 eV": 0.3, "0 to 0.3 eV": 0.28, "0 to 1.5 eV": 0.56}, "shares_at_the_fermi_level_percent": {"Sc 3d": 52, "Al 3p": 31, "Pd 4d": 4, "Cu 3d": 3, "the rest": 10}, "states_at_the_fermi_level_per_eV_per_atom_of_its_element": {"Sc 3d": 0.63, "Pd 4d": 0.088, "Cu 3d": 0.066, "Al 3p": 0.19}}, "structure": {"cell": {"a": 6.65, "b": 4.149, "c": 9.713}, "sites": [["Sc", "2a", 0, 0, 0], ["Sc", "2b", 0.5, 0, 0.1454], ["Pd", "2a", 0, 0, 0.2805], ["Cu", "2b", 0.5, 0, 0.8655], ["Al", "4c", 0.2034, 0, 0.7114], ["Al", "4c", 0.3035, 0, 0.4349]], "relaxed_in": "r²SCAN", "starting_structure": "a calculated one from the Open Quantum Materials Database"}, "ground_state": {"method": "r²SCAN", "program": "our DFT code", "energy_above_hull_meV_per_atom": 0, "magnetic_order": "none"}, "notes_on_the_results": {"notes": ["Within 1.5 eV of the Fermi level the density of states, per eV and atom and averaged over about 0.1 eV, is highest (0.91) at +0.85 eV. Within 1.5 eV of the Fermi level it is lowest (0.27) at +0.15 eV."]}, "run_times": {"this_property": ["Our DFT code, r²SCAN single point with density of states (8 atoms, 486 k-points, 2,890-point k-mesh for the density of states): 39 s on 16 vCPUs (AMD EPYC)."]}}